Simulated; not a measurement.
{"material": "amorphous B₇₅H₂₅ at 1.286 g/cm³", "nominal_atomic_percent": {"B": 75.0, "H": 25.0}, "how_its_cells_were_made": "Learned potentials (NEPs) cooled 6 melts of about 120 atoms (starting temperature 1700 to 2200 K) at 3.8 to 19 K/ps, at the stated density. Of several coolings of each, the amorphous one of lowest energy was annealed by the learned potential PET-MAD. The amorphous ones were 6 from NEP89. VASP, in r²SCAN+rVV10 without spin, then relaxed each glass's atoms at 0 K. Springs hindered gas molecules from forming while it was hot. The density is an input. So fast a quench leaves far more dangling bonds than a real film has, and the composition may really crystallise or unmix.", "remarks": ["Some of these results are doubtful; see the notes after them."], "cell": "Number 2 of 3. One cell's values scatter about the glass's.", "atoms_in_the_cell": {"B": 90, "H": 30}, "structure": {"method": "A learned potential's quench, last relaxed in r²SCAN+rVV10 by our DFT code.", "cubic_cell_side_angstrom": 10.901, "positions_angstrom": {"B": [[9.4, 9.46, 0.21], [6.32, 10.01, 1.91], [1.23, 10.02, 9.06], [9.53, 9.04, 5.86], [0.29, 0.57, 9.24], [10.38, 8.15, 10.45], [7.25, 1.48, 2.53], [8.66, 7.87, 8.13], [6.62, 9.48, 5.52], [5.46, 1.71, 2.77], [1.05, 10.65, 10.73], [7.63, 6.69, 5.88], [5.89, 7.5, 9.68], [8.0, 6.52, 4.12], [7.71, 8.92, 8.86], [6.21, 1.4, 10.56], [7.55, 0.84, 0.95], [6.64, 6.12, 7.21], [10.23, 0.8, 4.0], [5.0, 6.12, 10.35], [10.37, 1.07, 10.71], [5.93, 2.28, 7.39], [1.86, 2.24, 4.31], [5.71, 4.8, 7.95], [4.81, 6.18, 7.39], [6.3, 3.03, 10.3], [1.82, 10.28, 4.94], [7.57, 3.67, 9.23], [9.47, 9.15, 9.26], [10.4, 7.55, 5.37], [7.26, 6.97, 8.73], [8.55, 0.95, 3.89], [0.33, 1.83, 5.1], [10.53, 10.17, 8.31], [7.09, 7.98, 4.61], [1.86, 1.02, 5.6], [10.12, 1.25, 6.17], [9.25, 6.16, 5.37], [5.83, 10.82, 4.94], [0.32, 0.47, 2.63], [0.31, 0.14, 5.44], [7.8, 8.47, 6.17], [6.64, 7.74, 2.89], [1.81, 10.53, 3.2], [7.68, 2.39, 7.92], [6.32, 1.15, 8.7], [6.63, 9.51, 10.09], [6.76, 2.97, 4.86], [7.59, 1.45, 5.25], [1.16, 8.77, 10.33], [6.08, 0.15, 3.24], [4.39, 7.05, 8.88], [8.42, 8.18, 3.41], [7.35, 2.76, 6.37], [6.8, 6.12, 10.23], [5.89, 4.67, 9.72], [0.22, 10.12, 3.94], [7.59, 2.1, 9.61], [6.67, 10.32, 8.44], [1.89, 1.36, 2.78], [0.2, 9.21, 0.77], [9.0, 0.22, 0.38], [0.37, 2.11, 3.35], [4.34, 5.27, 8.91], [7.43, 10.78, 4.46], [7.52, 8.81, 2.03], [6.19, 10.68, 0.39], [5.81, 7.58, 7.89], [5.74, 1.65, 5.47], [6.55, 9.09, 7.32], [8.04, 2.54, 3.7], [2.88, 0.73, 4.19], [7.71, 9.86, 0.71], [6.52, 3.07, 3.11], [7.25, 5.21, 8.73], [9.69, 6.99, 3.8], [4.63, 0.92, 4.17], [5.15, 2.7, 4.2], [0.22, 8.57, 8.88], [9.13, 7.45, 6.59], [8.09, 0.79, 8.49], [5.46, 10.84, 9.7], [8.57, 1.53, 6.77], [10.62, 10.8, 1.08], [8.31, 9.36, 4.69], [9.43, 0.15, 9.4], [6.41, 6.3, 3.56], [9.93, 8.76, 4.13], [0.56, 9.6, 2.32], [10.19, 10.36, 6.68]], "H": [[9.64, 5.06, 5.58], [2.27, 9.31, 5.47], [10.07, 7.04, 10.72], [7.51, 6.08, 0.28], [2.42, 1.75, 1.8], [2.12, 8.11, 10.57], [3.41, 7.7, 8.97], [5.35, 3.47, 7.55], [5.5, 5.66, 3.97], [10.36, 6.45, 2.97], [5.04, 1.71, 6.63], [10.37, 2.24, 10.89], [2.26, 10.13, 8.48], [10.8, 3.02, 2.76], [4.11, 6.14, 6.43], [4.45, 6.15, 0.49], [2.27, 1.22, 6.7], [2.12, 9.64, 2.38], [0.64, 7.39, 5.63], [5.75, 8.53, 10.45], [8.94, 3.31, 3.64], [3.33, 4.64, 8.95], [6.48, 4.07, 2.46], [0.49, 7.72, 8.1], [0.71, 1.57, 8.75], [4.3, 10.66, 9.57], [4.81, 1.75, 1.77], [2.04, 0.19, 0.3], [2.33, 3.31, 4.44], [4.3, 3.51, 4.34]]}}, "density": {"method": "It's an input.", "g_per_cm3": 1.29}, "pressure": {"method": "The static pressure at that density, in r²SCAN+rVV10 by our DFT code.", "known_error": "It was within 1.5 GPa of VASP's in 19 films. It depends on the quench, and isn't a prediction of a deposited film's stress.", "gpa": -1.3}, "thermal_conductivity": {"method": "Calculated by the harmonic theory of Allen and Feldman, in r²SCAN+rVV10 without spin, by our plane-wave PAW DFT code. That relaxed the cell's atoms again at its volume, to 0.003 eV/Å, and found its force constants by perturbation theory, at 500 eV and the k-point (¼, ¼, ¼). They were interpolated to 4×4×4 wavevectors. The long-ranged forces of the Born charges are left out in this cell, and the levels there are smeared by 0.05 eV. A mode's diffusivity sums its couplings to the others by the heat flux, and we gave that sum's delta function a Gaussian's standard deviation of 2 meV, which is four spacings of the lower half of the modes. The modes have Bose–Einstein statistics, and the structure is frozen at every temperature. Anharmonicity, the long free paths of sound waves, any electrons' heat and a film's interfaces are left out.", "known_error": "It failed its check, and can read far too low. For 17 films of silicon nitride, silicon and carbon at room temperature, it gave a median 0.7 of the measured value, and 0.4 to 1.0 for eight in ten. It told them apart no better than one constant does. Hydrogenated silicon came out at a third of the measured value, and a bulk diamond-like carbon at under a tenth. Three carbon films read 0.8 to 1.5 at room temperature, and 0.4 to 0.9 at 100 K.", "cautions": ["Some of these results are doubtful; see the notes after them."], "at_300_k_w_per_m_k": 0.415, "along_x_y_and_z_at_300_k_w_per_m_k": [0.299, 0.339, 0.608], "by_temperature_w_per_m_k": {"100 K": 0.175, "150 K": 0.247, "200 K": 0.312, "250 K": 0.369, "300 K": 0.415, "400 K": 0.482, "500 K": 0.524, "600 K": 0.551}, "notes_on_the_results": {"cautions": ["In this cell, halving or doubling the Gaussian changes the value at 100 K by 23%.", "Its response to a field was very uneven, or off by over 10% by the program's estimate, so it was run again without the field."]}}, "notes_on_the_results": {"remarks": ["At this density 3 of the 6 melts ended with a large hole, or with no network that runs through the cell in all three directions, and are left out.", "The cells that count have small voids, as 2% of their volume lies over 2.5 Å from any atom."]}, "run_times": ["r²SCAN+rVV10 relaxation, perturbation theory with a field and Allen–Feldman sums in our DFT code (120 atoms): 527 s on 16 vCPUs (AMD EPYC).", "r²SCAN+rVV10 relaxation, perturbation theory and Allen–Feldman sums in our DFT code (120 atoms): 433 s on 16 vCPUs (AMD EPYC)."]}